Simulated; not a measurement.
{"formula": "Sr2ZrO4", "space_group": "Pbam", "property": "point defect", "of": {"defect": "Cl on O's site", "site": ["O", "4g", 0.2146, 0.0458, 0]}, "method": {"name": "HSE06 supercell at one k-point, with the atoms held where r²SCAN left them after a search in PBEsol, and corrected for its size", "program": "VASP 6.6.1, with our DFT code for the band gap and the permittivities, and pydefect 0.10.1 for the correction"}, "notes": ["Charges from +1 to −1 were calculated, in a supercell of 84 atoms whose images lie 11.8 Å apart. There, at one mean-value k-point, away from Γ, VASP relaxed eleven defect structures with PBEsol, and then, with r²SCAN, the best at each charge that the defect held. A relaxation stops, often at its first step in the second functional, once it is predicted to gain under 4 meV more in the first or 8 meV in the second, and that gain is counted. One that runs out of steps may have up to 50 meV left. The size correction (after Kumagai and Oba) uses a static permittivity of 12 to 50 by axis. Of two sites it is on the one that is lowest at a charge of +1, by 1.07 eV in PBEsol. Its other charges were started only there, and on another site its levels may differ.", "Only the nearest neighbours are listed, so longer bonds may be left out.", "The remaining notes are on the crystal's structure and ground state.", "The gap in r²SCAN is typically 20 to 30% too narrow, by our tests."], "caution": "Some of these results are doubtful; see the notes after them.", "structure": {"cell": {"a": 6.052, "b": 10.252, "c": 3.381}, "sites": [["Sr", "4g", 0.0669, 0.3204, 0], ["Zr", "2b", 0, 0, 0.5], ["O", "4g", 0.2146, 0.0458, 0], ["O", "4h", 0.1322, 0.8139, 0.5]], "relaxed_in": "r²SCAN", "starting_structure": "a calculated one from the Open Quantum Materials Database"}, "values": {"host_band_gap_eV": 5.11, "stable_charges": [1, 0], "further_charges_may_be_stable": true, "transition_levels": [{"charges": "+1/0", "above_valence_band_eV": null, "below_conduction_band_eV": null}]}, "ground_state": {"method": "r²SCAN", "program": "our DFT code", "energy_above_hull_meV_per_atom": 30, "magnetic_order": "none"}, "notes_on_the_results": {"notes": ["VASP then ran HSE06 on two of the defect's structures and on the perfect cell, with the atoms held. Those are the states that were stable in r²SCAN or might become so, and the hybrid hasn't tested any other charge. The valence-band top is the perfect cell's highest level, moved by r²SCAN's step from its k-point to the true top, and the gap of 5.1 eV is HSE06's by our DFT code.", "As the Fermi level rises through the gap, the defect's charge goes from +1 to 0. (+1/0) isn't settled: at a charge of 0, the study in r²SCAN, with self-interaction taken out, traps its electron, and the hybrid binds it less than that study does, and by under 0.6 eV if at all, on a structure from that study. It isn't known whether the defect can turn negative.", "Counting from the valence-band top, the study from r²SCAN's energies, in the same gap, has (+1/0) at 4.51 eV. That study's energy at a charge of 0 isn't plain r²SCAN's, whose self-interaction tends to spread a carrier. The trapped electron's energy is taken from its orbital, as calculated in the same structure without that carrier.", "At a charge of +1, it has 3 Sr at 2.68 to 2.98 Å, 2 Zr at 2.69 Å and 7 O at 3.03 to 3.24 Å, where O had 2 Zr at 2.18 Å, 3 Sr at 2.54 to 2.95 Å and 7 O at 2.76 to 3.36 Å, and lies 0.3 Å off the site.", "With self-interaction taken out, the study in r²SCAN traps an electron 0.60 eV from the conduction-band bottom, at a charge of 0. Methods can differ by half an eV or more on such a carrier, even on one structure.", "At a charge of −1 the extra electrons spread widely from each of the search's usual starting structures that settled in PBEsol, whose conduction band lies too low. So four distorted starting structures were relaxed again at a k-point where that band lies 0.49 eV higher. None gave a settled structure with those electrons localised in the gap. A DX centre isn't ruled out.", "These further numbers aren't settled. A state at a charge of 0 isn't counted, since a carrier is bound less than in r²SCAN with its self-interaction taken out. If it is counted, then by HSE06's own states, at +1 and 0, (+1/0) lies 0.28 eV below the conduction-band bottom.", "No starting structure put a second electron into the first one's distortion, so a state with two may lie lower than any here, which would deepen its level or add one.", "HSE06 often makes so wide a gap too narrow, by a few tenths of an eV or, in the widest, by over 2 eV, so levels may lie further from one edge or both than is given, and one just inside the true gap may be missed.", "The remaining notes are on the crystal's structure and ground state.", "Another structure of this formula, one built by analogy in space group P4_2/ncm, lies 15 meV per atom below the crystal."], "on_the_method": {"known_error": "Twenty donors' levels were 0.13 eV from measured ones on average, but the eight deeper than 0.1 eV were 0.3 off and the worst 1.2."}}, "run_times": {"this_property": ["Our DFT code, r²SCAN single point (14 atoms, 48 k-points): 11 s on 4 vCPUs (AMD EPYC).", "Our DFT code, HSE06 single point with band energies (14 atoms, 30 k-points, bands at 3 k-points): 43 s on 16 vCPUs (AMD EPYC).", "Our DFT code, r²SCAN single point with band energies (14 atoms, 135 k-points, bands at 4 k-points): 17 s on 4 vCPUs (AMD EPYC).", "Our DFT code, r²SCAN DFPT Γ-point phonons, permittivity and Born charges with their ground state (14 atoms, 48 k-points, further k-points of its own for the field's response): 21 s on 16 vCPUs (AMD EPYC).", "pydefect, finite-size charge corrections, 14 runs: 2 to 5 s each on 4 vCPUs, summing to 43 s.", "Its runs, timed or not, include those on the perfect crystal, and the semilocal search for the defect's structures."]}}